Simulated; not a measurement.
{"formula": "ZnHfN2", "space_group": "I-42d", "property": "Seebeck coefficient against doping and temperature", "of": {"carriers": "holes"}, "method": {"name": "Boltzmann equation at a constant relaxation time, on HSE06's bands with spin–orbit coupling, as our own script fitted them to its levels and r²SCAN's", "program": "The DFT code and BoltzTraP2 26.3.1", "known_error": "In our only tests with gaps over 1 eV in r²SCAN, on three oxides and TiCoSb, whose gaps reach 2.2 eV, it fell short of all 14 measured coefficients, typically by a third."}, "notes": ["BoltzTraP2 interpolated the bands from 204 k-points that symmetry leaves distinct, and misses further points near the edges by about 1 meV.", "Each mass is that of one parabolic band with as many holes and the same conductivity or Seebeck coefficient.", "The values without an axis are for grains of all orientations side by side.", "While one sign of carrier conducts, the coefficient depends on how the relaxation time changes with energy, and not on its length. The second set of values has scattering in proportion to the density of states, which in doped crystals missed measurements by more, nearly always falling short, and sometimes had the wrong sign.", "Doping only moves the Fermi level in the static crystal's bands, which is crude at 10²¹ per cm³. Phonon drag and polarons are left out, and whether the crystal can be so doped or so heated isn't calculated.", "The remaining notes are on the crystal's structure and ground state.", "The gap in r²SCAN is typically 20 to 30% too narrow, by our tests."], "caution": "Some of these results are doubtful; see the notes after them.", "structure": {"cell": {"a": 4.701, "c": 9.727}, "sites": [["Zn", "4a", 0, 0, 0], ["Hf", "4b", 0, 0, 0.5], ["N", "8d", 0.2535, 0.25, 0.125]], "relaxed_in": "r²SCAN", "starting_structure": "a calculated one from the Alexandria database"}, "values": {"net_doping_per_cm3": [1e+18, 1e+19, 1e+20, 1e+21], "seebeck_coefficient_microvolt_per_K": {"300 K": [717, 519, 324, 147], "600 K": [799, 601, 403, 209], "900 K": [840, 641, 443, 246]}, "seebeck_coefficient_with_scattering_by_density_of_states_microvolt_per_K": {"300 K": [625, 427, 238, 89], "600 K": [735, 537, 340, 154], "900 K": [793, 594, 396, 204]}, "seebeck_coefficient_by_axis_microvolt_per_K": {"a": {"300 K": [713, 515, 320, 145], "600 K": [800, 602, 404, 211], "900 K": [846, 647, 449, 253]}, "c": {"300 K": [726, 528, 333, 152], "600 K": [797, 598, 400, 203], "900 K": [827, 628, 430, 231]}}, "conductivity_over_relaxation_time_1e18_per_ohm_m_s": {"300 K": [0.018, 0.18, 1.8, 17], "600 K": [0.014, 0.14, 1.4, 13], "900 K": [0.01, 0.1, 1.0, 9.7]}, "conductivity_over_relaxation_time_by_axis_1e18_per_ohm_m_s": {"a": {"300 K": [0.019, 0.19, 1.8, 17], "600 K": [0.014, 0.14, 1.4, 13], "900 K": [0.011, 0.11, 1.1, 10]}, "c": {"300 K": [0.017, 0.17, 1.7, 17], "600 K": [0.013, 0.13, 1.3, 12], "900 K": [0.0098, 0.098, 0.97, 9.1]}}, "fermi_level_below_the_valence_band_top_eV": {"300 K": [-0.14, -0.08, -0.02, 0.06], "600 K": [-0.36, -0.24, -0.12, 0.01], "900 K": [-0.6, -0.42, -0.24, -0.05]}, "conductivity_mass_in_electron_masses": {"300 K": [1.6, 1.6, 1.6, 1.7], "600 K": [2.1, 2.1, 2.1, 2.2], "900 K": [2.7, 2.7, 2.7, 2.9]}, "seebeck_mass_in_electron_masses": {"300 K": [5.7, 5.7, 5.7, 6.0], "600 K": [5.3, 5.3, 5.3, 5.2], "900 K": [4.9, 4.9, 4.9, 4.7]}, "highest_power_factor_over_relaxation_time_1e10_W_per_m_K2_s": {"300 K": 36, "600 K": 55, "900 K": 59}, "doping_at_that_power_factor_per_cm3": {"300 K": 9e+20, "600 K": 1e+21, "900 K": 1e+21}, "seebeck_coefficient_at_that_power_factor_microvolt_per_K": {"300 K": 153, "600 K": 209, "900 K": 246}, "gap_of_these_bands_eV": 3.24}, "ground_state": {"method": "r²SCAN", "program": "dft", "energy_above_hull_meV_per_atom": 86, "magnetic_order": "none"}, "notes_on_the_results": {"notes": ["The bands are r²SCAN's, corrected by a fit to HSE06's own levels at 53 k-points. Near the edges the fit misses a point that is left out of it by about 4 meV, on average.", "The bands have a gap of 3.24 eV, against a gap of 2.51 eV in r²SCAN with spin–orbit coupling.", "Within 0.3 eV of their top, the valence bands have maxima at a point near k = (0.4, 0, 0) (4 valleys, in one spin–orbit branch), at a point near k = (0.36, 0.36, 0) (4 valleys), at a point near k = (0.35, 0, 0.99) (4 valleys, in one spin–orbit branch, 0.05 eV lower), at a point near k = (0.37, 0, 0.01) (4 valleys, in one spin–orbit branch, 0.09 eV lower) and further off at other points. Here k is in the reciprocal axes of the conventional cell. Valleys with a barrier of under 15 meV between them count as one. Where the coupling parts the spins, a valley that is named for a point may lie beside it.", "The highest power factor is sought among the dopings of 10¹⁷ to 10²¹ per cm³ that give the coefficient the carriers' own sign, and leave the Fermi level within 0.5 eV of the gap. At 600 and 900 K it is still rising at one of those limits.", "The remaining notes are on the crystal's structure and ground state.", "The crystal lies 86 meV per atom above another structure of this formula, one from the Materials Project in space group P3m1."]}, "run_times": {"this_property": ["r²SCAN+SOC single point with band energies, 3 runs (8 atoms, 75 k-points): from 18 s (bands at 48 k-points) to 23 s (bands at 85 k-points) on 16 vCPUs (Intel Xeon), summing to 59 s.", "r²SCAN+SOC single point with band energies, 3 runs (8 atoms, 75 k-points): from 16 s (bands at 8 k-points) to 23 s (bands at 11 k-points) on 4 vCPUs (Intel Xeon), summing to 62 s.", "Gaussian-process model of a hybrid's correction to the bands, 3 runs: 2 to 3 s each on 4 vCPUs (AMD EPYC), summing to 7 s.", "HSE06+SOC single point with band energies, 2 runs (8 atoms, 32 k-points, light settings): 1.9 min (bands at 20 k-points) and 2.7 min (bands at 25 k-points) on 16 vCPUs (Intel Xeon).", "BoltzTraP2, band interpolation and Boltzmann transport (8 atoms, 14 bands, 204 irreducible k-points): 10 s on 4 vCPUs (AMD EPYC).", "BoltzTraP2, band interpolation and search for valleys (8 atoms, 14 bands, 204 irreducible k-points): 4 s on 4 vCPUs (AMD EPYC).", "Together these used 94 vCPU-minutes."]}}